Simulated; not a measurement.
{"formula": "Y6CSe2", "space_group": "P2_1/c", "property": "magnetic ground state among collinear orders", "method": {"name": "r²SCAN+rVV10", "program": "dft", "known_error": "On metals with no moment on V to Ni or in an f shell in our tests, it told rightly whether a magnet has a net moment or is an antiferromagnet in 4 of 7, gave moments to 7 of 18 that have no magnetic order, and made weak magnets' moments several times too large. Its competing phases and elements may have used any of our builds. Put on one zero, their energies agreed within 0.13 meV per atom in nine of ten, but about one magnetic run in fifty ended in another state."}, "notes": ["The moments are spins alone, and a site's is that within a sphere whose radius is about 0.4 of its atom's shortest bond.", "A label such as Y1 counts that element's sites, in the structure's order."], "caution": "Some of these results are doubtful; see the notes after them.", "values": {"magnetic_order": "antiferromagnetic", "kind_of_order_is_decided_in_this_method": true, "net_moment_μB_per_formula_unit": 0.0, "site_moments_μB": {"Y1": [0.04, -0.04, 0.03, -0.03], "Y2": [0.06, -0.06, 0.04, -0.04], "Y3": [0.05, -0.05], "C": [0.01, -0.01, 0.0]}, "list_of_orders": [{"order": "the ground state's order (spins opposed in half of the Y2–Y3 pairs at 3.42 Å, none of the Y1–Y2 pairs at 3.44 Å, all of the Y1–Y3 pairs at 3.60 Å, none at 3.62 Å, none of the Y3–Y3 pairs at 5.10 Å, half of the Y2–Y2 pairs at 5.34 Å, all of the Y1–Y2 pairs at 5.53 Å, all of the Y1–Y3 pairs at 5.61 Å and half of the Y3–Y3 pairs at 5.62 Å)", "energy_meV_per_magnetic_atom": -3.5}, {"order": "spins opposed in none of the Y2–Y3 pairs at 3.42 Å, all of the Y1–Y2 pairs at 3.44 Å, none of the Y1–Y3 pairs at 3.60 Å, none at 3.62 Å, all of the Y3–Y3 pairs at 5.10 Å, all of the Y2–Y2 pairs at 5.34 Å, all of the Y1–Y2 pairs at 5.53 Å, all of the Y1–Y3 pairs at 5.61 Å and none of the Y3–Y3 pairs at 5.62 Å", "energy_meV_per_magnetic_atom": -2.7}, {"order": "spins opposed in none of the Y1–Y3 pairs at 3.62 Å, all of the Y3–Y3 pairs at 5.10 Å and none of the Y1–Y3 pairs at 5.61 Å", "energy_meV_per_magnetic_atom": -2.6}, {"order": "parallel spins", "energy_meV_per_magnetic_atom": 0}]}, "structure": {"cell": {"a": 6.526, "b": 7.132, "c": 11.083, "beta": 119.63}, "sites": [["Y", "4e", 0.077, 0.0354, 0.2389], ["Y", "4e", 0.2118, 0.7009, 0.0673], ["Y", "4e", 0.3694, 0.1866, 0.0528], ["C", "2a", 0, 0, 0], ["Se", "4e", 0.3433, 0.1236, 0.7811]], "relaxed_in": "r²SCAN+rVV10", "starting_structure": "a calculated one from the Alexandria database"}, "ground_state": {"method": "r²SCAN+rVV10", "program": "dft", "energy_above_hull_meV_per_atom": 113}, "notes_on_the_results": {"notes": ["By their coarse meshes of k-points, the list's energies can be several meV off.", "Spins are opposed in half of the Y2–Y3 pairs at 3.44 Å and in all of the Y1–Y3 pairs at 3.48 Å. The pairs that Se bridges at over 140° are Y–Se–Y at 5.53 Å (152°) and 5.63 Å (153°), all opposed; and Y–Se–Y at 5.62 Å (143°), half opposed. Each spin is spread over several atoms or lies between them. The spin density's absolute value adds up to 1.96 μB per formula unit, and the moments within atomic spheres, without their signs, to 0.29. The state that counts as parallel spins has a net moment of 1.59 μB per formula unit. DFT often gives a metal weak moments that the real one lacks, so this one's may not be real.", "This is the lowest state found from 24 collinear starts. The list's distances and energies, per magnetic atom, are from rougher runs with fewer k-points, on the structure relaxed from parallel spins. With the two compared states relaxed and with the full k-points, this state lies 4.3 meV per magnetic atom below parallel spins. Most of the moment lies outside the spheres of the atoms that count as magnetic, so these energies aren't couplings between those atoms' spins. The list leaves out the starts that lost their opposed spins, or that were compared only on other k-points, and some higher states. The atoms that count as magnetic here are 5/6 of the Y.", "In its magnetic order, a distortion shifts atoms by up to 0.01 Å, which is averaged out in the structure that is given."]}}